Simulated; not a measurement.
{"formula": "Ba2Zn3InAl4", "space_group": "P-4m2", "property": "plasma frequency and Fermi velocity", "method": {"name": "r²SCAN", "program": "The DFT code and BoltzTraP2 26.3.1", "known_error": "In our tests on 28 metals, its plasma frequencies missed the measured ones by 13% in the median and were mostly too high, most of all in the magnets Fe and FeSn, at 1.7 and 2.6 times the measured."}, "notes": ["BoltzTraP2 interpolated the bands from 550 irreducible k-points. The sums over the Fermi surface are at 300 K, without spin–orbit coupling. The plasma frequency is Drude's, unscreened. All electrons are taken to have one mean free path λ, which isn't calculated. Correlations that make electrons heavier are left out."], "structure": {"cell": {"a": 4.531, "c": 11.356}, "sites": [["Ba", "2g", 0, 0.5, 0.2547], ["Zn", "1a", 0, 0, 0], ["Zn", "2g", 0, 0.5, 0.6258], ["In", "1b", 0.5, 0.5, 0], ["Al", "1c", 0.5, 0.5, 0.5], ["Al", "1d", 0, 0, 0.5], ["Al", "2g", 0, 0.5, 0.8607]], "relaxed_in": "r²SCAN", "starting_structure": "a calculated one from the Alexandria database"}, "values": {"plasma_frequency_eV": 4.65, "rms_fermi_velocity_1e5_m_per_s": 6.98, "resistivity_times_mean_free_path_1e-16_ohm_m2": 16.9, "lowest_plasma_frequency_eV": 3.59, "highest_plasma_frequency_eV": 5.1, "resistivity_times_mean_free_path_along_best_axis_1e-16_ohm_m2": 14.0, "resistivity_times_mean_free_path_along_worst_axis_1e-16_ohm_m2": 29.1}, "ground_state": {"method": "r²SCAN", "program": "dft", "energy_above_hull_meV_per_atom": 46, "magnetic_order": "none"}, "notes_on_the_results": {"notes": ["The plasma frequency is 5.10 eV in the ab plane and 3.59 along c, with a root mean square of 4.65. On their own k-mesh, these sums have 0.40 states per eV and atom at the Fermi level.", "The resistivity times λ is 14.0 × 10⁻¹⁶ Ω m² in the ab plane and 29.1 along c, with a harmonic mean of 16.9."]}, "run_times": {"this_property": ["r²SCAN single point with band energies (10 atoms, 196 k-points, bands at 42 k-points): 20 s on 4 vCPUs (AMD EPYC).", "r²SCAN single point with band energies, 6 runs (10 atoms, 196 k-points): from 11 s (bands at 93 k-points) to 22 s (bands at 550 k-points) on 16 vCPUs (AMD EPYC), summing to 97 s.", "BoltzTraP2, band interpolation and Boltzmann transport, 4 runs (10 atoms, 5 bands): from 8 s (42 irreducible k-points) to 10 s (550 irreducible k-points) on 4 vCPUs (AMD EPYC), summing to 36 s.", "Together these used 30 vCPU-minutes."]}}